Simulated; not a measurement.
{"pair": "F–In", "atomic_numbers": [9, 49], "series": ["Short-range repulsion between F and another atom", "Short-range repulsion between In and another atom"], "about": "The energy of two neutral atoms as they're pushed together, over that of the separate atoms in the same method. It sets how an ion scatters and slows in plasma etching, sputtering and implantation. Each value is that of the lowest electronic state found with the nuclei at rest. A real collision can be too fast to stay in that state, and can eject electrons, and in a solid the neighbours change the last few eV.", "method": "All-electron calculations in PySCF, spin-unrestricted, with scalar relativity (spin-free X2C), Gaussian nuclei, density fitting and no spin–orbit coupling. The basis is Dyall's uncontracted all-electron triple-zeta one, to which we added even-tempered diffuse functions, and d and f functions in its gaps. It has no counterpoise correction. Of the functionals, r²SCAN is the main one, and only ωB97M-V has a term for dispersion.", "search": "At each distance r²SCAN searched the spins and the numbers of filled σ, π, δ and φ orbitals, in the like double-zeta basis, with real orbitals and the symmetry C2v. It moved one electron at a time, tried the neighbouring distances' configurations and orbitals, and tried opposite spins on the two atoms. The other methods ranked up to twelve of its configurations within 2 eV of its lowest, in that basis. Its own lowest few and each of theirs were then run in the triple-zeta basis, where each method gives its lowest. They all start from r²SCAN's orbitals, so they can miss a state that it puts higher or lacks, as where Hartree–Fock would part the two spins further, or slide into another of the same symmetry. No solution's stability was tested, so one may be a saddle point, and too high. For each free atom, up to eight within 2 eV were run in every method. A d-block atom was also run from every high-spin filling of its s and d orbitals, and of their hybrids. Under about 100 eV, Hartree–Fock then made a like search of its own for the pair, and gives the lower of its two results. MP2 and CCSD(T) weren't run on that search's states.", "correlated_methods": "CCSD(T) is unrestricted MP2 in the triple-zeta basis, plus the difference between CCSD(T) and MP2 in the double-zeta one, without its highest empty orbitals. For the pair it's the lowest over the configurations that are lowest in r²SCAN, ωB97M-V or MP2. A run with an amplitude over 0.6 has broken down, and isn't counted, for the pair or for an atom. CCSD(T) also needs the same Hartree–Fock determinant in both bases. So under 100 eV it isn't given where a jump in the difference between their MP2 correlation energies suggests otherwise, as at about 0.2% of points. MP2 and CCSD(T) correlate the outer 28 of the 58 electrons, and are given only at distances where a gap still lies between those and the rest. In MP2 tests of four heavy pairs that freeze shallow shells, that raised the repulsion by up to 4% at 20 to 110 eV, and by up to 16% at a few eV.", "formulas": "ZBL, Kr–C and Molière aren't calculations of this pair. They're the general screened Coulomb formulas that simulators of sputtering and implantation use, with the last two on Firsov's screening length, as in SDTrimSP's manual (Mutzke et al., report IPP 2019-02).", "numerical_checks": "A sample of 89 pairs was searched again, about twice as widely. Atoms with open d shells are the hardest to search, and there is one such atom in 39 of those pairs, and two in 14. Of the sample's 1845 distances, the second search was over 0.05 eV lower at 5 (at worst by 0.08 eV, for Mg–La at 2.2 Å, or 4% of its energy of 2.11 eV), and the first at 4 (at worst by 0.12 eV, for Br–Zr at 2 Å, or 7.1% of its energy of -1.67 eV). At 24 test geometries of 12 pairs, a much finer grid, exact integrals on the same density, and dropping fewer nearly dependent functions each moved r²SCAN's repulsion by at most 0.004 eV, and at most 0.7%.", "lab_check": "This sort of pair hasn't been checked against measurements, which we have only for pairs of noble gases. Pairs of noble gases missed our check against 26 curves of 14 pairs, which were fitted to the scattering of fast beams between 1954 and 1974, and mostly come from one review (Leonas, Sov. Phys. Usp. 15, 266 (1973)). At the middles of those curves, from 0.4 to 78 eV, r²SCAN's closest approach is off by a mean 5.4% (the mark was 5%, the signed mean is +3.7% and the worst 13%), CCSD(T)'s by 5.4% and the ZBL formula's by 9.7%. In its changes between pairs, of a mean 0.61 Å, r²SCAN is off by 21% (the mark was a third), with the right sign in 219 of the 222 over 0.1 Å.", "free_atoms_in_r²SCAN": {"F": {"spin": 1, "highest_filled_level_eV": -10.77}, "In": {"spin": 1, "highest_filled_level_eV": -3.06}}, "energies_eV": [{"distance_Å": 0.2, "r²SCAN": 8194.5, "LDA": 8180.1, "PBE0": 8192.5, "ωB97M-V": 8195.8, "Hartree–Fock": 8205.8, "MP2": 8200.9, "CCSD(T)": 8201.7, "ZBL": 8145.7, "Kr–C": 7993.0, "Molière": 7752.8}, {"distance_Å": 0.25, "r²SCAN": 5047.3, "LDA": 5035.6, "PBE0": 5045.8, "ωB97M-V": 5048.3, "Hartree–Fock": 5055.3, "MP2": 5051.1, "CCSD(T)": 5051.8, "ZBL": 5052.7, "Kr–C": 4995.9, "Molière": 4944.0}, {"distance_Å": 0.3, "r²SCAN": 3305.8, "LDA": 3295.4, "PBE0": 3304.7, "ωB97M-V": 3306.8, "Hartree–Fock": 3312.9, "MP2": 3308.4, "CCSD(T)": 3309.2, "ZBL": 3315.2, "Kr–C": 3304.0, "Molière": 3366.3}, {"distance_Å": 0.35, "r²SCAN": 2289.9, "LDA": 2280.4, "PBE0": 2289.2, "ωB97M-V": 2291.2, "Hartree–Fock": 2297.1, "MP2": 2292.3, "CCSD(T)": 2293.1, "ZBL": 2267.5, "Kr–C": 2274.0, "Molière": 2399.5}, {"distance_Å": 0.4, "r²SCAN": 1650.0, "LDA": 1641.7, "PBE0": 1649.4, "ωB97M-V": 1651.2, "Hartree–Fock": 1656.3, "MP2": 1652.6, "CCSD(T)": 1653.0, "ZBL": 1602.2, "Kr–C": 1613.1, "Molière": 1767.4}, {"distance_Å": 0.45, "r²SCAN": 1204.5, "LDA": 1197.5, "PBE0": 1203.8, "ωB97M-V": 1205.6, "Hartree–Fock": 1209.4, "MP2": 1206.8, "CCSD(T)": 1206.9, "ZBL": 1162.1, "Kr–C": 1172.2, "Molière": 1333.4}, {"distance_Å": 0.5, "r²SCAN": 884.0, "LDA": 877.8, "PBE0": 883.2, "ωB97M-V": 884.7, "Hartree–Fock": 887.8, "MP2": 885.5, "CCSD(T)": 885.6, "ZBL": 861.3, "Kr–C": 868.9, "Molière": 1024.0}, {"distance_Å": 0.6, "r²SCAN": 493.0, "LDA": 488.0, "PBE0": 492.5, "ωB97M-V": 493.6, "Hartree–Fock": 496.6, "MP2": 494.0, "CCSD(T)": 494.3, "ZBL": 498.0, "Kr–C": 501.0, "Molière": 627.3}, {"distance_Å": 0.7, "r²SCAN": 289.3, "LDA": 285.3, "PBE0": 289.0, "ωB97M-V": 290.0, "Hartree–Fock": 292.8, "MP2": 290.1, "CCSD(T)": 290.5, "ZBL": 303.2, "Kr–C": 303.9, "Molière": 397.7}, {"distance_Å": 0.8, "r²SCAN": 176.8, "LDA": 173.6, "PBE0": 176.5, "ωB97M-V": 177.4, "Hartree–Fock": 179.6, "MP2": 177.4, "CCSD(T)": 177.7, "ZBL": 191.9, "Kr–C": 191.6, "Molière": 258.0}, {"distance_Å": 0.9, "r²SCAN": 111.3, "LDA": 108.6, "PBE0": 111.1, "ωB97M-V": 111.9, "Hartree–Fock": 113.8, "MP2": 111.6, "CCSD(T)": 112.1, "ZBL": 125.1, "Kr–C": 124.4, "Molière": 170.3}, {"distance_Å": 1.0, "r²SCAN": 70.69, "LDA": 68.05, "PBE0": 70.55, "ωB97M-V": 71.15, "Hartree–Fock": 73.6, "MP2": 70.59, "CCSD(T)": 71.28, "ZBL": 83.54, "Kr–C": 82.68, "Molière": 113.8}, {"distance_Å": 1.1, "r²SCAN": 42.79, "LDA": 40.17, "PBE0": 42.58, "ωB97M-V": 42.86, "Hartree–Fock": 45.68, "MP2": 42.22, "CCSD(T)": 42.87, "ZBL": 56.92, "Kr–C": 55.94, "Molière": 76.85}, {"distance_Å": 1.2, "r²SCAN": 23.88, "LDA": 21.74, "PBE0": 23.8, "ωB97M-V": 23.95, "Hartree–Fock": 26.35, "MP2": 23.39, "CCSD(T)": 23.91, "ZBL": 39.47, "Kr–C": 38.38, "Molière": 52.33}, {"distance_Å": 1.3, "r²SCAN": 11.86, "LDA": 10.08, "PBE0": 11.87, "ωB97M-V": 11.94, "Hartree–Fock": 14.03, "MP2": 11.45, "CCSD(T)": 11.87, "ZBL": 27.8, "Kr–C": 26.63, "Molière": 35.88}, {"distance_Å": 1.4, "r²SCAN": 4.395, "LDA": 2.87, "PBE0": 4.47, "ωB97M-V": 4.47, "Hartree–Fock": 6.394, "MP2": 4.049, "CCSD(T)": 4.41, "ZBL": 19.86, "Kr–C": 18.64, "Molière": 24.75}, {"distance_Å": 1.5, "r²SCAN": -0.145, "LDA": -1.493, "PBE0": -0.027, "ωB97M-V": -0.074, "Hartree–Fock": 1.767, "MP2": -0.448, "CCSD(T)": -0.125, "ZBL": 14.38, "Kr–C": 13.14, "Molière": 17.16}, {"distance_Å": 1.6, "r²SCAN": -2.835, "LDA": -4.06, "PBE0": -2.691, "ωB97M-V": -2.771, "Hartree–Fock": -0.955, "MP2": -3.111, "CCSD(T)": -2.811, "ZBL": 10.54, "Kr–C": 9.322, "Molière": 11.95}], "closest_approach": {"about": "The turning point of a head-on collision with that energy in the centre-of-mass frame, by interpolating each method's energies.", "values": [{"energy_eV": 1, "distance_Å": {"r²SCAN": 1.47, "LDA": 1.437, "PBE0": 1.472, "ωB97M-V": 1.471, "Hartree–Fock": 1.521, "MP2": 1.462, "CCSD(T)": 1.47, "ZBL": 2.486, "Kr–C": 2.279, "Molière": 2.311}, "formulas'_errors_in_%_of_r²SCAN's_distance": {"ZBL": 69.2, "Kr–C": 55.1, "Molière": 57.3}, "of_the_methods_but_Hartree–Fock": {"spread_in_%_of_r²SCAN's_distance": 2.4, "against_ZBL": "all stop the atoms closer together"}}, {"energy_eV": 3, "distance_Å": {"r²SCAN": 1.426, "LDA": 1.398, "PBE0": 1.427, "ωB97M-V": 1.427, "Hartree–Fock": 1.469, "MP2": 1.419, "CCSD(T)": 1.426, "ZBL": 2.045, "Kr–C": 1.94, "Molière": 1.991}, "formulas'_errors_in_%_of_r²SCAN's_distance": {"ZBL": 43.4, "Kr–C": 36.0, "Molière": 39.7}, "of_the_methods_but_Hartree–Fock": {"spread_in_%_of_r²SCAN's_distance": 2.1, "against_ZBL": "all stop the atoms closer together"}}, {"energy_eV": 10, "distance_Å": {"r²SCAN": 1.321, "LDA": 1.301, "PBE0": 1.321, "ωB97M-V": 1.322, "Hartree–Fock": 1.347, "MP2": 1.316, "CCSD(T)": 1.321, "ZBL": 1.617, "Kr–C": 1.579, "Molière": 1.65}, "formulas'_errors_in_%_of_r²SCAN's_distance": {"ZBL": 22.5, "Kr–C": 19.6, "Molière": 24.9}, "of_the_methods_but_Hartree–Fock": {"spread_in_%_of_r²SCAN's_distance": 1.6, "against_ZBL": "all stop the atoms closer together"}}, {"energy_eV": 30, "distance_Å": {"r²SCAN": 1.163, "LDA": 1.15, "PBE0": 1.162, "ωB97M-V": 1.163, "Hartree–Fock": 1.177, "MP2": 1.16, "CCSD(T)": 1.163, "ZBL": 1.278, "Kr–C": 1.267, "Molière": 1.348}, "formulas'_errors_in_%_of_r²SCAN's_distance": {"ZBL": 9.9, "Kr–C": 9.0, "Molière": 15.9}, "of_the_methods_but_Hartree–Fock": {"spread_in_%_of_r²SCAN's_distance": 1.1, "against_ZBL": "all stop the atoms closer together"}}, {"energy_eV": 100, "distance_Å": {"r²SCAN": 0.924, "LDA": 0.918, "PBE0": 0.923, "ωB97M-V": 0.925, "Hartree–Fock": 0.93, "MP2": 0.924, "CCSD(T)": 0.925, "ZBL": 0.955, "Kr–C": 0.953, "Molière": 1.033}, "formulas'_errors_in_%_of_r²SCAN's_distance": {"ZBL": 3.4, "Kr–C": 3.2, "Molière": 11.8}, "of_the_methods_but_Hartree–Fock": {"spread_in_%_of_r²SCAN's_distance": 0.8, "against_ZBL": "all stop the atoms closer together"}}, {"energy_eV": 300, "distance_Å": {"r²SCAN": 0.693, "LDA": 0.69, "PBE0": 0.693, "ωB97M-V": 0.693, "Hartree–Fock": 0.695, "MP2": 0.693, "CCSD(T)": 0.694, "ZBL": 0.702, "Kr–C": 0.703, "Molière": 0.765}, "formulas'_errors_in_%_of_r²SCAN's_distance": {"ZBL": 1.4, "Kr–C": 1.4, "Molière": 10.4}, "of_the_methods_but_Hartree–Fock": {"spread_in_%_of_r²SCAN's_distance": 0.5, "against_ZBL": "all stop the atoms closer together"}}, {"energy_eV": 1000, "distance_Å": {"r²SCAN": 0.4799, "LDA": 0.4789, "PBE0": 0.4798, "ωB97M-V": 0.4801, "Hartree–Fock": 0.4806, "MP2": 0.4802, "CCSD(T)": 0.4802, "ZBL": 0.4747, "Kr–C": 0.4762, "Molière": 0.505}, "formulas'_errors_in_%_of_r²SCAN's_distance": {"ZBL": -1.1, "Kr–C": -0.8, "Molière": 5.1}, "of_the_methods_but_Hartree–Fock": {"spread_in_%_of_r²SCAN's_distance": 0.3, "against_ZBL": "all stop the atoms farther apart"}}, {"energy_eV": 3000, "distance_Å": {"r²SCAN": 0.3126, "LDA": 0.3122, "PBE0": 0.3126, "ωB97M-V": 0.3127, "Hartree–Fock": 0.3129, "MP2": 0.3127, "CCSD(T)": 0.3128, "ZBL": 0.3127, "Kr–C": 0.3125, "Molière": 0.3164}, "formulas'_errors_in_%_of_r²SCAN's_distance": {"ZBL": 0.0, "Kr–C": 0.0, "Molière": 1.2}, "of_the_methods_but_Hartree–Fock": {"spread_in_%_of_r²SCAN's_distance": 0.2, "against_ZBL": "they disagree on the sign"}}]}, "momentum_transfer_cross_section": {"about": "The classical scattering integral of 1 − cos θ over the impact area, at that energy in the centre-of-mass frame, by our own quadrature. A calculated curve counts only where it's positive, so the pair's attraction is left out. The nuclear stopping is the energy that the moving atom loses to one at rest, integrated over the impact area, and so is that area times half its loss in a head-on collision. It's for the elements' mean masses, and leaves out electronic stopping.", "values": [{"energy_eV": 100, "area_Å²": {"r²SCAN": 3.19, "LDA": 3.14, "PBE0": 3.19, "ωB97M-V": 3.2, "Hartree–Fock": 3.25, "MP2": 3.19, "CCSD(T)": 3.2, "ZBL": 3.44, "Kr–C": 3.42, "Molière": 3.97}, "formulas'_errors_in_%_of_r²SCAN's_area": {"ZBL": 7.7, "Kr–C": 7.2, "Molière": 24.4}, "nuclear_stopping": {"F on In": {"energy_in_the_laboratory_eV": 117, "eV_Å²": {"r²SCAN": 90.7, "ZBL": 97.6}}, "In on F": {"energy_in_the_laboratory_eV": 704, "eV_Å²": {"r²SCAN": 548.0, "ZBL": 590.0}}}}, {"energy_eV": 300, "area_Å²": {"r²SCAN": 1.88, "LDA": 1.86, "PBE0": 1.87, "ωB97M-V": 1.88, "Hartree–Fock": 1.89, "MP2": 1.88, "CCSD(T)": 1.88, "ZBL": 1.93, "Kr–C": 1.93, "Molière": 2.29}, "formulas'_errors_in_%_of_r²SCAN's_area": {"ZBL": 2.8, "Kr–C": 2.8, "Molière": 22.0}, "nuclear_stopping": {"F on In": {"energy_in_the_laboratory_eV": 350, "eV_Å²": {"r²SCAN": 160.0, "ZBL": 164.0}}, "In on F": {"energy_in_the_laboratory_eV": 2113, "eV_Å²": {"r²SCAN": 966.0, "ZBL": 993.0}}}}, {"energy_eV": 1000, "area_Å²": {"r²SCAN": 0.933, "LDA": 0.928, "PBE0": 0.932, "ωB97M-V": 0.933, "Hartree–Fock": 0.936, "MP2": 0.934, "CCSD(T)": 0.934, "ZBL": 0.925, "Kr–C": 0.929, "Molière": 1.08}, "formulas'_errors_in_%_of_r²SCAN's_area": {"ZBL": -0.9, "Kr–C": -0.3, "Molière": 15.5}, "nuclear_stopping": {"F on In": {"energy_in_the_laboratory_eV": 1165, "eV_Å²": {"r²SCAN": 265.0, "ZBL": 263.0}}, "In on F": {"energy_in_the_laboratory_eV": 7044, "eV_Å²": {"r²SCAN": 1600.0, "ZBL": 1590.0}}}}, {"energy_eV": 3000, "area_Å²": {"r²SCAN": 0.432, "LDA": 0.431, "PBE0": 0.432, "ωB97M-V": 0.433, "Hartree–Fock": 0.433, "MP2": 0.433, "CCSD(T)": 0.433, "ZBL": 0.425, "Kr–C": 0.426, "Molière": 0.459}, "formulas'_errors_in_%_of_r²SCAN's_area": {"ZBL": -1.8, "Kr–C": -1.4, "Molière": 6.2}, "nuclear_stopping": {"F on In": {"energy_in_the_laboratory_eV": 3496, "eV_Å²": {"r²SCAN": 368.0, "ZBL": 362.0}}, "In on F": {"energy_in_the_laboratory_eV": 21131, "eV_Å²": {"r²SCAN": 2230.0, "ZBL": 2190.0}}}}]}, "electronic_states": {"about": "In r²SCAN. The screening is the energy as a share of the bare nuclei's repulsion. The spin is the excess of electrons with one spin over those with the other, or 2S. Where S² is well over S(S + 1), the determinant mixes several spin states, and its spin needn't be the true ground state's. Other methods' spins are given where their lowest configuration's differs. A dipole is positive if the second atom's end is. The next configuration's energy is over the lowest's, and is given only where one that was run lies within 1 eV. It has to differ in its numbers of σ, π, δ or φ electrons, or of doubly filled orbitals.", "values": [{"distance_Å": 0.2, "screening": 0.258, "electrons": "24 σ, 26 π, 8 δ", "spin": 2, "S²": 2.01, "highest_filled_level_eV": -6.03, "dipole_D": -2.24, "starts_tried": 9}, {"distance_Å": 0.25, "screening": 0.199, "electrons": "24 σ, 26 π, 8 δ", "spin": 2, "S²": 2.01, "highest_filled_level_eV": -5.71, "dipole_D": -2.79, "starts_tried": 10}, {"distance_Å": 0.3, "screening": 0.156, "electrons": "24 σ, 26 π, 8 δ", "spin": 2, "S²": 2.01, "highest_filled_level_eV": -5.62, "dipole_D": -3.05, "starts_tried": 10}, {"distance_Å": 0.35, "screening": 0.126, "electrons": "24 σ, 26 π, 8 δ", "spin": 2, "S²": 2.01, "highest_filled_level_eV": -5.36, "dipole_D": -3.5, "starts_tried": 12}, {"distance_Å": 0.4, "screening": 0.104, "electrons": "24 σ, 26 π, 8 δ", "spin": 2, "S²": 2.02, "highest_filled_level_eV": -4.55, "dipole_D": -3.41, "starts_tried": 10}, {"distance_Å": 0.45, "screening": 0.0854, "electrons": "24 σ, 26 π, 8 δ", "spin": 2, "S²": 2.03, "highest_filled_level_eV": -4.31, "dipole_D": -1.93, "next_configuration_eV": 0.92, "starts_tried": 10}, {"distance_Å": 0.5, "screening": 0.0696, "electrons": "24 σ, 26 π, 8 δ", "spin": 2, "S²": 2.02, "highest_filled_level_eV": -4.32, "dipole_D": -1.25, "starts_tried": 10}, {"distance_Å": 0.6, "screening": 0.0466, "electrons": "24 σ, 26 π, 8 δ", "spin": 2, "S²": 2.01, "highest_filled_level_eV": -3.82, "dipole_D": -1.13, "starts_tried": 10}, {"distance_Å": 0.7, "screening": 0.0319, "electrons": "24 σ, 26 π, 8 δ", "spin": 2, "S²": 2.02, "highest_filled_level_eV": -3.5, "dipole_D": -1.49, "starts_tried": 10}, {"distance_Å": 0.8, "screening": 0.0223, "electrons": "24 σ, 26 π, 8 δ", "spin": 2, "S²": 2.02, "highest_filled_level_eV": -3.5, "dipole_D": -1.73, "starts_tried": 10}, {"distance_Å": 0.9, "screening": 0.0158, "electrons": "24 σ, 26 π, 8 δ", "spin": 2, "S²": 2.01, "highest_filled_level_eV": -3.41, "dipole_D": -1.74, "starts_tried": 11}, {"distance_Å": 1.0, "screening": 0.0111, "electrons": "25 σ, 25 π, 8 δ", "spin": 2, "S²": 2.0, "highest_filled_level_eV": -2.98, "dipole_D": -3.77, "next_configuration_eV": 0.55, "starts_tried": 12}, {"distance_Å": 1.1, "screening": 0.00741, "electrons": "26 σ, 24 π, 8 δ", "spin": 0, "S²": 0.0, "highest_filled_level_eV": -3.01, "dipole_D": -4.23, "next_configuration_eV": 0.51, "starts_tried": 9}, {"distance_Å": 1.2, "screening": 0.00451, "electrons": "26 σ, 24 π, 8 δ", "spin": 0, "S²": 0.0, "highest_filled_level_eV": -3.9, "dipole_D": -2.94, "starts_tried": 9}, {"distance_Å": 1.3, "screening": 0.00243, "electrons": "26 σ, 24 π, 8 δ", "spin": 0, "S²": 0.0, "highest_filled_level_eV": -4.61, "dipole_D": -1.94, "starts_tried": 7}, {"distance_Å": 1.4, "screening": 0.000969, "electrons": "26 σ, 24 π, 8 δ", "spin": 0, "S²": 0.0, "highest_filled_level_eV": -5.15, "dipole_D": -1.11, "starts_tried": 7}, {"distance_Å": 1.5, "screening": -3.42e-05, "electrons": "26 σ, 24 π, 8 δ", "spin": 0, "S²": 0.0, "highest_filled_level_eV": -5.56, "dipole_D": -0.35, "starts_tried": 5}, {"distance_Å": 1.6, "screening": -0.000714, "electrons": "26 σ, 24 π, 8 δ", "spin": 0, "S²": 0.0, "highest_filled_level_eV": -5.89, "dipole_D": 0.37, "starts_tried": 5}]}, "convergence_with_the_basis": [{"distance_Å": 0.3, "r²SCAN_eV": {"double_zeta": 3328.6, "triple_zeta": 3305.8, "quadruple_zeta": 3303.6}, "triple_over_quadruple_in_%": 0.1}, {"distance_Å": 0.7, "r²SCAN_eV": {"double_zeta": 295.1, "triple_zeta": 289.3, "quadruple_zeta": 288.4}, "triple_over_quadruple_in_%": 0.3}, {"distance_Å": 1.2, "r²SCAN_eV": {"double_zeta": 24.11, "triple_zeta": 23.88, "quadruple_zeta": 23.85}, "triple_over_quadruple_in_%": 0.1}, {"distance_Å": 1.4, "r²SCAN_eV": {"double_zeta": 4.478, "triple_zeta": 4.395, "quadruple_zeta": 4.387}, "triple_over_quadruple_in_%": 0.2}], "against_VASP": {"about": "How close VASP's PAW files can come. These are other runs than those above: r²SCAN without spin and with Fermi smearing of 0.3 eV, for the pair and its atoms, so that both codes treat spin and occupations alike. The values are free energies. VASP had its PBE-made files, a cubic box of 11 Å and the stated cutoff. Its error is against PySCF with all electrons, and includes those of its frozen cores, its overlapping spheres, its cutoff and its box, and that of PySCF's basis. The box's reached 3.5% in tests with Cs, at 3 eV. VASP's error is given as a percentage only where the all-electron repulsion is over 3 eV. A null is a run that didn't converge or finish, as VASP's may not where its spheres overlap far.", "values": [{"distance_Å": 0.8, "all_electrons_eV": 176.7, "VASP_eV": {"F and In at 400 eV": 81.58, "F and In_d at 400 eV": 145.2, "F_h_GW and In_sv_GW at 900 eV": 199.7}, "error_in_%": {"F and In at 400 eV": -53.8, "F and In_d at 400 eV": -17.8, "F_h_GW and In_sv_GW at 900 eV": 13.0}}, {"distance_Å": 0.9, "all_electrons_eV": 111.2, "VASP_eV": {"F and In at 400 eV": 52.62, "F and In_d at 400 eV": 88.18, "F_h_GW and In_sv_GW at 900 eV": 120.3}, "error_in_%": {"F and In at 400 eV": -52.7, "F and In_d at 400 eV": -20.7, "F_h_GW and In_sv_GW at 900 eV": 8.2}}, {"distance_Å": 1.0, "all_electrons_eV": 70.35, "VASP_eV": {"F and In at 400 eV": 32.73, "F and In_d at 400 eV": 51.3, "F_h_GW and In_sv_GW at 900 eV": 73.1}, "error_in_%": {"F and In at 400 eV": -53.5, "F and In_d at 400 eV": -27.1, "F_h_GW and In_sv_GW at 900 eV": 3.9}}, {"distance_Å": 1.1, "all_electrons_eV": 42.36, "VASP_eV": {"F and In at 400 eV": 19.42, "F and In_d at 400 eV": 29.03, "F_h_GW and In_sv_GW at 900 eV": 42.85}, "error_in_%": {"F and In at 400 eV": -54.2, "F and In_d at 400 eV": -31.5, "F_h_GW and In_sv_GW at 900 eV": 1.1}}, {"distance_Å": 1.2, "all_electrons_eV": 23.59, "VASP_eV": {"F and In at 400 eV": 10.67, "F and In_d at 400 eV": 16.02, "F_h_GW and In_sv_GW at 900 eV": 23.62}, "error_in_%": {"F and In at 400 eV": -54.8, "F and In_d at 400 eV": -32.1, "F_h_GW and In_sv_GW at 900 eV": 0.1}}, {"distance_Å": 1.3, "all_electrons_eV": 11.6, "VASP_eV": {"F and In at 400 eV": 4.94, "F and In_d at 400 eV": 8.123, "F_h_GW and In_sv_GW at 900 eV": 11.62}, "error_in_%": {"F and In at 400 eV": -57.4, "F and In_d at 400 eV": -29.9, "F_h_GW and In_sv_GW at 900 eV": 0.2}}, {"distance_Å": 1.4, "all_electrons_eV": 4.135, "VASP_eV": {"F and In at 400 eV": 1.135, "F and In_d at 400 eV": 2.922, "F_h_GW and In_sv_GW at 900 eV": 4.176}, "error_in_%": {"F and In at 400 eV": -72.6, "F and In_d at 400 eV": -29.3, "F_h_GW and In_sv_GW at 900 eV": 1.0}}, {"distance_Å": 1.5, "all_electrons_eV": -0.404, "VASP_eV": {"F and In at 400 eV": -1.44, "F and In_d at 400 eV": -0.654, "F_h_GW and In_sv_GW at 900 eV": -0.371}}, {"distance_Å": 1.6, "all_electrons_eV": -3.094, "VASP_eV": {"F and In at 400 eV": -3.208, "F and In_d at 400 eV": -3.052, "F_h_GW and In_sv_GW at 900 eV": -3.067}}, {"distance_Å": 1.8, "all_electrons_eV": -5.432, "VASP_eV": {"F and In at 400 eV": -5.197, "F and In_d at 400 eV": -5.367, "F_h_GW and In_sv_GW at 900 eV": -5.423}}, {"distance_Å": 2.0, "all_electrons_eV": -5.879, "VASP_eV": {"F and In at 400 eV": -5.806, "F and In_d at 400 eV": -5.855, "F_h_GW and In_sv_GW at 900 eV": -5.876}}]}, "run_times": ["a free atom's levels in PySCF, in r²SCAN and then Hartree–Fock, to choose its frozen core, 2 runs (1 atoms): 3 s each on 16 vCPUs (AMD EPYC).", "all-electron runs of a free atom in PySCF: a search of its configurations in r²SCAN, and then LDA, PBE0, ωB97M-V, Hartree–Fock, MP2 and CCSD(T), 2 runs (1 atoms): 6 to 30 s each on 16 vCPUs (AMD EPYC, Intel Xeon).", "all-electron runs of the pair at each distance in PySCF: a search of its configurations in r²SCAN, and then LDA, PBE0, ωB97M-V, Hartree–Fock, MP2 and CCSD(T) (2 atoms): 1,053 s on 32 vCPUs (AMD EPYC).", "a search of the pair's configurations, in all-electron Hartree–Fock in PySCF (2 atoms): 183 s on 16 vCPUs (Intel Xeon).", "all-electron r²SCAN single points without spin in PySCF, of the pair and its atoms (2 atoms): 35 s on 16 vCPUs (AMD EPYC)."]}